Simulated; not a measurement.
{"formula": "BaCuTaS4", "space_group": "P2_1/m", "property": "surface energy and band edges", "of": {"face": "(1 0 2)", "termination": "half a plane of S, with 2 S (out of 3 S) at 0.15 Å, Ta at 0.77 Å, Cu at 2.27 Å, Ba at 2.65 Å, S (out of 3 S) at 2.80 Å, half a plane of S at 2.95 Å and 3 S at 3.09 Å beneath it as cut"}, "method": {"name": "r²SCAN+rVV10 on a slab", "program": "dft"}, "notes": ["The cut isn't flat, but goes round some atoms.", "The cut breaks 8.6 Ba–S (3.13 to 3.40 Å) and 3.4 Cu–S (2.32 Å) bonds per nm², besides 1.7 Cu–Ta (2.74 Å) contacts, for the two new faces together.", "The slab is bare and stoichiometric. A learned potential (PET-OMat) chose its cut and starting positions, from which r²SCAN+rVV10 relaxed it, with its middle held.", "The values leave out spin–orbit coupling.", "The remaining notes are on the crystal's structure and ground state.", "r²SCAN+rVV10 puts Cu's and Ag's filled d levels too high, so such a compound's gap is typically 0.6 to 1.1 eV too narrow, and can close."], "caution": "Some of these results are doubtful; see the notes after them.", "structure": {"cell": {"a": 5.49, "b": 7.136, "c": 9.16, "beta": 107.48}, "sites": [["Ba", "2e", 0.1905, 0.25, 0.355], ["Cu", "2e", 0.6507, 0.25, 0.7896], ["Ta", "2e", 0.1531, 0.25, 0.7921], ["S", "2e", 0.0059, 0.25, 0.9964], ["S", "2e", 0.7979, 0.25, 0.5767], ["S", "4f", 0.3885, 0.5074, 0.7795]], "relaxed_in": "r²SCAN+rVV10", "starting_structure": "a calculated one from the Alexandria database", "slab": {"atoms": 84, "thickness_A": 17.7, "surface_cell": {"a": 7.14, "b": 16.28, "gamma": 90.0}}}, "values": {"surface_energy_J_per_m2": null, "ionisation_energy_eV": null, "electron_affinity_eV": null}, "ground_state": {"method": "r²SCAN+rVV10", "program": "dft", "energy_above_hull_meV_per_atom": 68, "magnetic_order": "none"}, "notes_on_the_results": {"notes": ["More than 3.5 Å below the face, neighbouring atoms move 1.2 Å against each other as the slab relaxes, so it may no longer be a piece of this crystal. So its figures are unreliable, and none is given as a value."], "on_the_method": {"known_error": "None applies, since it gives no value."}}, "run_times": {"this_property": ["The learned potential PET-OMat, first guess at the structure, which DFT may not use (14 atoms): 6 s on 4 vCPUs (AMD EPYC).", "The learned potential PET-OMat, screening and relaxations of candidate slabs, 4 runs (at most 128 atoms): from 85 s (1 face) to 6.3 min (16 faces) on 16 vCPUs (AMD EPYC), summing to 14 min.", "r²SCAN+rVV10 relaxation in a fixed cell, 10 runs (cell with vacuum): from 41 s (70 atoms, 4 k-points, 8 steps) to 2.7 min (84 atoms, 3 k-points, 11 steps) on 16 vCPUs, summing to 13 min.", "r²SCAN+rVV10 single point, 12 runs (cell with vacuum): from 22 s (42 atoms, 6 k-points) to 87 s (70 atoms, 6 k-points) on 16 vCPUs (Intel Xeon), summing to 9.8 min.", "r²SCAN+rVV10 single point, 3 runs (14 atoms): from 23 s (54 k-points) to 26 s (42 k-points) on 4 vCPUs (Intel Xeon), summing to 75 s.", "r²SCAN+rVV10 single point with band energies, 5 runs (6 k-points, bands at 14 k-points, cell with vacuum): from 1.8 min (70 atoms) to 3.4 min (84 atoms) on 16 vCPUs (Intel Xeon), summing to 13 min.", "r²SCAN+rVV10 single point with band energies, 2 runs (14 atoms, bands at 1 k-point): 17 s (24 k-points) and 25 s (54 k-points) on 4 vCPUs (Intel Xeon).", "HSE06 single point with band energies (14 atoms, 54 k-points, bands at 5 k-points): 36 s on 16 vCPUs (Intel Xeon).", "HSE06 single point, 2 runs (42 atoms, 4 k-points, cell with vacuum): 2.3 min each on 16 vCPUs (Intel Xeon).", "Together these used 15 vCPU-hours.", "These runs were for 5 cuts of its faces together."]}}